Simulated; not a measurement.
{"formula": "Ca4Y3ScTe8", "space_group": "R-3m", "property": "relaxed structure and formation energy", "method": {"name": "r²SCAN+rVV10", "program": "dft", "known_error": "On compounds with a large volume per atom in our tests, it missed measured formation enthalpies by 0.06 eV per atom and volumes by 1.7% on average. Its competing phases and elements may have used any of our builds. Put on one zero, their energies agreed within 0.13 meV per atom in nine of ten, but about one magnetic run in fifty ended in another state."}, "notes": ["A learned potential took the relaxation's first steps, and DFT finished it. No distortion of lower symmetry was looked for, except any that an order of spins or orbitals brings, so the crystal may be unstable against one.", "The values with spin–orbit coupling rest on a further run, with no atom moved and the spins started along c. All the others leave it out.", "The hull is built from a list of measured and predicted phases of these elements, in the same method. Most of those were relaxed by a learned potential and then loosely by DFT, which in a few left the potential's cell as it was.", "In our tests the cohesive energies of 22 transition metals missed by 0.4 eV per atom on average, and a compound carries its elements' errors in proportion.", "The states at the Fermi level are averaged over about 0.1 eV.", "A label such as Ca1 counts that element's sites, in the structure's order.", "Our list of phases has no other structure of this formula, so none was compared."], "caution": "Some of these results are doubtful; see the notes after them.", "values": {"formation_energy_eV_per_atom": -1.684, "energy_above_hull_meV_per_atom": 41, "cohesive_energy_eV_per_atom": 4.57, "band_gap_eV": 0.0, "states_at_fermi_level_per_eV_per_atom": 0.44, "unenhanced_sommerfeld_coefficient_mJ_per_K2_per_mol_of_atoms": 1.05, "density_g_per_cm3": 5.23, "volume_Å3_per_atom": 29.63, "magnetic_order": "ferromagnetic", "kind_of_order_is_decided_in_this_method": false, "net_moment_μB_per_formula_unit": 0.19, "formation_energy_with_spin_orbit_eV_per_atom": -1.675, "band_gap_with_spin_orbit_eV": 0.0, "dimensions_of_bonding": 3, "is_polar": false, "nearest_neighbours_Å": {"Sc–Te": 3.02, "Y–Te": 3.08, "Ca–Te": 3.11}, "neighbours": {"Ca1": "6 Te at 3.17 Å [CaTe₆ octahedron]", "Ca2": "6 Te at 3.11 Å [CaTe₆ octahedron, angles 87 to 93°]", "Y": "6 Te at 3.08 Å [YTe₆ octahedron]", "Sc": "6 Te at 3.02 Å [ScTe₆ octahedron]", "Te1": "3 Y at 3.08 Å and 3 Ca at 3.11 Å", "Te2": "1 Sc at 3.02 Å, 2 Y at 3.08 Å and 3 Ca (2 at 3.11 and 1 at 3.17 Å)"}, "lowest_mixture_of_other_formulas": [{"formula": "CaTe", "space_group": "Fm-3m", "share_of_atoms": 0.5, "formation_energy_eV_per_atom": -1.927, "structure_is_from": "the Materials Project"}, {"formula": "YTe", "space_group": "P6_3/mmc", "share_of_atoms": 0.375, "formation_energy_eV_per_atom": -1.578, "structure_is_by_analogy": true}, {"formula": "ScTe", "space_group": "P6_3/mmc", "share_of_atoms": 0.125, "formation_energy_eV_per_atom": -1.363, "structure_is_from": "the Materials Project"}], "energy_above_that_mixture_meV_per_atom": 41}, "structure": {"cell": {"a": 8.696, "c": 21.72}, "sites": [["Ca", "3a", 0, 0, 0], ["Ca", "9e", 0.5, 0, 0], ["Y", "9d", 0.5, 0, 0.5], ["Sc", "3b", 0, 0, 0.5], ["Te", "6c", 0, 0, 0.2489], ["Te", "18h", 0.1634, 0.8366, 0.5806]], "relaxed_in": "r²SCAN+rVV10", "before_relaxation": {"source": "a calculated one from the Alexandria database", "space_group": "R-3m", "cell": {"a": 8.744, "c": 21.903}, "sites": [["Ca", "3a", 0, 0, 0], ["Ca", "9e", 0.5, 0, 0], ["Y", "9d", 0.5, 0, 0.5], ["Sc", "3b", 0, 0, 0.5], ["Te", "6c", 0, 0, 0.2487], ["Te", "18h", 0.1632, 0.8368, 0.5803]]}}, "notes_on_the_results": {"notes": ["Through its 6 Te, Ca1 shares edges with 6 Ca and 6 Y, and corners with 6 Sc. Through its 6 Te, Ca2 shares edges with 6 Ca, 4 Y and 2 Sc, and corners with 6 Y. Through its 6 Te, Y shares edges with 6 Ca, 4 Y and 2 Sc, and corners with 6 Ca. Through its 6 Te, Sc shares edges with 6 Ca and 6 Y, and corners with 6 Ca.", "The formation energy is relative to fcc Ca, hcp Y (ferromagnetic in r²SCAN+rVV10, unlike the real metal; the moments lower that metal by about 40 meV per Y atom), hcp Sc (ferromagnetic in r²SCAN+rVV10, unlike the real metal; the moments lower that metal by about 40 meV per Sc atom) and trigonal Te.", "The YTe in the mixture lies 35 meV per atom below a measured form, which is in space group Fm-3m (COD 9008769).", "The magnetic order is undecided, since the lowest states are too close to rank with confidence. DFT often gives a metal weak moments that the real one lacks, so this one's may not be real.", "Its states at the Fermi level have no value with spin–orbit coupling, since the ground state and the further runs with it and without it don't all have the same net moment, which may or may not be the coupling's doing."]}, "run_times": {"relaxation_and_ground_state": ["The learned potential PET-MAD, first guess at the structure, which DFT may not use (16 atoms): 12 s on 4 vCPUs (AMD EPYC).", "r²SCAN+rVV10 single point, 3 runs (16 atoms): from 10 s (4×4×4 k-mesh, light settings) to 30 s (25 k-points, spin-polarised) on 4 vCPUs, summing to 54 s.", "r²SCAN+rVV10 single point, 11 runs: from 8 s (16 atoms, 4×4×4 k-mesh, spin-polarised, light settings) to 14 min (32 atoms, 256 k-points, spin-polarised) on 16 vCPUs, summing to 30 min.", "r²SCAN+rVV10 relaxation (16 atoms, 108 k-points, spin-polarised, 5 steps): 28 s on 16 vCPUs (AMD EPYC).", "r²SCAN+rVV10 single point with band energies (16 atoms, 8×8×8 k-mesh, bands at 60 k-points, spin-polarised): 59 s on 16 vCPUs (AMD EPYC).", "r²SCAN+rVV10 single point with density of states (16 atoms, 50 k-points, 400-point k-mesh for the density of states, spin-polarised): 22 s on 16 vCPUs (AMD EPYC).", "r²SCAN+rVV10+SOC single point with density of states (16 atoms, 50 k-points, 400-point k-mesh for the density of states): 68 s on 16 vCPUs (AMD EPYC).", "Together these used 8.9 vCPU-hours."]}}